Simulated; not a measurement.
{"formula": "CrNi2Pt8", "space_group": "C2/m", "property": "magnetic ground state among collinear orders", "method": {"name": "r²SCAN", "program": "dft", "known_error": "On metals of V to Ni other than oxides and halides in our tests, it told rightly whether a magnet has a net moment or is an antiferromagnet in 82 of 96, made strong magnets' net moments 14% too large on average, and gave moments to 13 of 22 that have no magnetic order. Its competing phases and elements may have used any of our builds. Put on one zero, their energies agreed within 0.13 meV per atom in nine of ten, but about one magnetic run in fifty ended in another state."}, "notes": ["The moments are spins alone, and a site's is that within a sphere whose radius is about 0.4 of its atom's shortest bond.", "A label such as Pt1 counts that element's sites, in the structure's order.", "The values with spin–orbit coupling rest on a further run, with no atom moved and the spins started along c. All the others leave it out.", "Moments that are too large can reverse the polarisation's sign, as they do in iron.", "r²SCAN puts the magnetic metals Cr, Fe and Co too low in energy beside many of their compounds, so one that has been made can seem unstable, most of all where that element is among its competing phases.", "In our tests r²SCAN made most magnetic metals' net moments too large, a few by over half. A weak moment can be several times too large, and even a large one may not be real."], "caution": "Some of these results are doubtful; see the notes after them.", "values": {"magnetic_order": "ferrimagnetic", "kind_of_order_is_decided_in_this_method": true, "net_moment_μB_per_formula_unit": 0.22, "magnetisation_T": 0.016, "site_moments_μB": {"Cr": -3.11, "Ni": 1.01, "Pt1": 0.25, "Pt2": 0.19, "Pt3": 0.25, "Pt4": 0.16}, "spin_polarisation_at_fermi_level_percent": -38, "with_spin_orbit": {"sizes_of_spin_moments_μB": {"Cr": 3.09, "Ni": 0.96, "Pt": 0.19}, "net_spin_moment_μB_per_formula_unit": 0.02}, "without_it_on_the_same_k_points": {"sizes_of_spin_moments_μB": {"Cr": 3.12, "Ni": 1.0, "Pt": 0.2}, "net_spin_moment_μB_per_formula_unit": 0.06}, "list_of_orders": [{"order": "parallel spins on Cr with Ni opposed", "energy_meV_per_magnetic_atom": -29}, {"order": "spins opposed in all of the Ni–Ni pairs at 2.77 Å, all of the Cr–Ni pairs at 3.84 Å, all at 4.74 Å and all of the Ni–Ni pairs at 5.98 Å", "energy_meV_per_magnetic_atom": -8.1}, {"order": "spins opposed in half of the Ni–Ni pairs at 2.77 Å, none of the Cr–Ni pairs at 3.84 Å, half at 4.74 Å and all of the Ni–Ni pairs at 5.98 Å", "energy_meV_per_magnetic_atom": -7.9}, {"order": "parallel spins", "energy_meV_per_magnetic_atom": 0}]}, "structure": {"cell": {"a": 13.86, "b": 3.896, "c": 6.139, "beta": 106.58}, "sites": [["Cr", "2a", 0, 0, 0], ["Ni", "4i", 0.2734, 0, 0.3633], ["Pt", "4i", 0.0967, 0, 0.4549], ["Pt", "4i", 0.1816, 0, 0.922], ["Pt", "4i", 0.3583, 0, 0.802], ["Pt", "4i", 0.4527, 0, 0.27]], "relaxed_in": "r²SCAN", "starting_structure": "a calculated one from the Alexandria database"}, "ground_state": {"method": "r²SCAN", "program": "dft", "energy_above_hull_meV_per_atom": 32}, "notes_on_the_results": {"notes": ["By their coarse meshes of k-points, the list's energies can be several meV off.", "The polarisation is averaged over about 0.1 eV, and is negative since it favours the minority spin.", "Spins are parallel out to 2.77 Å, and opposed in all of the Cr–Ni pairs at 3.81 Å and in none of the Cr–Cr pairs at 3.90 Å.", "This is the lowest state found from 13 collinear starts. The list's distances and energies, per Cr or Ni atom, are from rougher runs with fewer k-points, on the structure relaxed from parallel spins. With the two compared states relaxed and with the full k-points, the best other state whose large spins aren't parallel (spins opposed in half of the Ni–Ni pairs at 2.77 Å, none of Cr–Ni at 3.84 Å, half at 4.74 Å and all of Ni–Ni at 5.98 Å) lies 21 meV per Cr or Ni atom higher. The list leaves out further states, from −4.9 up."]}}